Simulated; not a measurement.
{"formula": "SnO2", "space_group": "P4_2/mnm", "property": "relaxed structure and ground state", "method": {"name": "vdW-DF2", "program": "VASP 6.6.1", "in_general": "The crystal is relaxed with density functional theory in VASP, a plane-wave PAW code, using vdW-DF2, a nonlocal van der Waals functional, with spin. DFT starts from a learned potential's guess (PET-MAD or PET-OMat) where that lies near the starting structure, and from the starting structure too where the guess goes far. A few collinear magnetic orders are tried wherever a moment survives, and the relaxation keeps the starting symmetry unless such an order lowers it. All this is at 0 K, for perfectly ordered crystals, without zero-point energy, spin–orbit coupling or a Hubbard U. VASP gives the energies, forces and stresses, and our own optimiser moves the atoms and the cell, with the stress corrected for the finite cutoff."}, "values": {"volume_Å3_per_atom": 13.18, "density_g_per_cm3": 6.33, "formation_energy_eV_per_atom": -1.729, "band_gap_eV": 0.19, "least_direct_gap_eV": 0.19, "magnetic_order": "none"}, "structure": {"cell": {"a": 4.897, "c": 3.298}, "sites": [["Sn", "2a", 0, 0, 0], ["O", "4f", 0.3066, 0.3066, 0]], "relaxed_in": "vdW-DF2", "starting_structure": "a measured one from the Crystallography Open Database", "before_relaxation": {"space_group": "P4_2/mnm", "cell": {"a": 4.737, "c": 3.186}, "sites": [["Sn", "2a", 0, 0, 0], ["O", "4f", 0.3056, 0.3056, 0]]}}, "measured": ["Measured at an unlisted temperature: a = 4.737 Å and c = 3.186 Å (Bolzan et al., Acta Crystallographica B, 1997; COD 2101853). The relaxed volume is 10.6% larger. In the measured cell, the relaxed fractional coordinates put every atom within 0.01 Å of its measured place."], "notes_on_the_results": {"notes": ["Relaxed SnO₂: space group P4_2/mnm, 6 atoms in the primitive cell, 13.18 Å³ per atom, 6.33 g/cm³", "Neighbours: Sn has 6 O at 2.12 Å [SnO₆ octahedron, angles 78 to 102°]. O has 3 Sn at 2.12 Å. The shortest Sn–Sn distance is 3.30 Å.", "Formation energy: −1.729 eV per atom, from grey Sn (space group Fd-3m) and O₂ molecules.", "Magnetism: no moments survive from a start with parallel spins.", "Band gap (vdW-DF2): 0.19 eV, direct, at Γ."]}, "run_times": {"this_calculation": ["VASP, vdW-DF2 single point, 2 runs (6 atoms): 23 s (54 k-points, spin-polarised, light settings) and 27 s (250 k-points) on 16 vCPUs (AMD EPYC).", "The learned potential PET-OMat, finite-difference Hessian to precondition DFT's relaxation (6 atoms): 10 s on 4 vCPUs (AMD EPYC).", "VASP, vdW-DF2 relaxation (6 atoms, 175 k-points, 3 steps): 46 s on 16 vCPUs (AMD EPYC).", "VASP, vdW-DF2 single point with band energies (6 atoms, 250 k-points, bands at 166 k-points): 41 s on 16 vCPUs (AMD EPYC).", "Together these used 37 vCPU-minutes."]}}